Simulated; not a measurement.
{"material": "HfO2 with In on 6.25% of the cation sites and compensating vacancies on 1.56% of the O sites, as a (001) film at +2% biaxial strain", "series": ["HfO2 with 2 X on cation sites and 1 anion vacancy, in a cell of 32 formula units, as a (001) film at +2% strain: the element X changes", "Fluorite oxides with 2 In on cation sites and 1 anion vacancy, in a cell of 32 formula units, as a (001) film at +2% strain: the host changes", "HfO2 with 2 In on cation sites and 1 anion vacancy, in a cell of 32 formula units, as a (001) film: the strain changes"], "method": "Plane-wave PAW DFT in our DFT code, with static nuclei, in a neutral periodic cell of 32 formula units, Hf30In2O63. Structures were searched with the learned potential PET-MAD, which also proposed the steps, and relaxed on r²SCAN+rVV10's forces at the k-point (¼, ¼, ¼). Values in r²SCAN, PBEsol and LDA are each relaxed again in that functional, on its own lattice, and HSE06's are single points on the r²SCAN+rVV10 structures. Energies, gaps and charges are taken on four k-points that include Γ, after a search for lower electronic states, which also tries spin in the main method, and in the others if the gap is narrow. A gap is between the last filled and the first empty level there, a defect's included. The smooth cutoff is centred at 570 eV, or 510 eV in HSE06. The film is a bulk cell with no surfaces, whose plane is held at this strain from the same composition's stress-free polar phase (positive is tensile). It can stretch and shear out of that plane. The polar phase's long axis is a, its polar and spacer layers alternate along b, and its polar axis is c. Space groups are those of the pure oxides. Each phase was tested for a plateau by relaxing its atoms further, towards 0.001 eV/Å, and then its cell if they moved, and any fall of over 0.5 meV per formula unit was kept. The cations are in one fixed quasi-random arrangement. Coordinations are Hoppe's effective ones, with their weighted bond lengths. PET-MAD tried each compensating vacancy or guest anion on each site in turn, separately in each stress-free phase. The search for the tetragonal phase leans against forms in which Hf and Zr lose their eighth bond, and of two searches for a sevenfold phase, one that keeps it whole is preferred to one that half collapses. Each rival phase is clamped to the same plane, in the lowest of the orientations that fit it best. The polar phase has the film's named orientation, and is listed again in its own lowest one, which is the fair match for its rivals. Lattices are in the first one's axes. The orientations that are tried follow the pure phase's shape and symmetry, so with dopants or vacancies an untried one can lie lower. The other methods keep the main one's orientations, which needn't be their lowest, as the functionals differ in how far they favour a denser one. A phase that wasn't found may last in an orientation that fits less well. Two cells' levels are lined up by the mean electrostatic potential at their O atoms. There is no vibrational, surface or interface energy.", "known_errors": ["The checks against measurements give mean differences, for r²SCAN+rVV10 unless another method is named. Our marks were set beforehand. A value's is in brackets, and changes between compositions or stresses have to be within 50% of their size, with 80% going the right way.", "The polar phase's lattice constants, against measured ones of HfO2 with Ce, Y or Zr and of ZrO2: 0.6% off on 16 values (mark 1%). This met our marks.", "The HSE06 gap, against a film of Hf0.5Zr0.5O2: 6% too high on 1 value (mark 10%). This met our marks.", "The tetragonal phase's energy over the monoclinic's at 0 K, against the heats of that change in hot HfO2 and ZrO2: 28% too high on 2 values (mark 30%); the change is 98% off. This missed our marks.", "Whether the dopants with which one lab found a high remanent polarisation (Y, La, Sr, Ba, Nd, Sm and Er) favour polar over monoclinic HfO2, at 6.25%, more than those with a low one (Al, Ga, In, Mg, Co and Ni): 42 of 42 pairs go the right way. This met our marks. The order within either group wasn't tested.", "Which way HfO2's phases move with more Y, Sr, Ba, Mg or Ce, against experiment: 5 of 6 go the right way. This met our marks. The wrong one is Mg's.", "Other dopants weren't checked, nor the effects of vacancies or strain.", "VASP's r²SCAN+rVV10 differs by 6% on 23 energies (of 36 meV per formula unit on average).", "In undoped crystals, on 33 energies (of 47 meV per formula unit on average), the differences from the RPA are 6% for r²SCAN+rVV10, 33% for r²SCAN, 13% for PBEsol, 35% for LDA and 50% for HSE06.", "A doped cell's stress-free phases are searched twice, the second time harder. So a lower form may remain.", "Another quasi-random arrangement of the dopants changed 84 energies between phases by 24% on average, and 28 meV per formula unit at most."], "energy_over_the_polar_phase_meV_per_formula_unit": {"monoclinic (P2₁/c)": {"r²SCAN+rVV10": -75.9, "r²SCAN": -92.3, "PBEsol": -88.8, "LDA": -79.5, "HSE06": -93.0, "methods_agree_on_the_sign": "yes"}, "antipolar orthorhombic (Pbca)": {"r²SCAN+rVV10": -23.7, "r²SCAN": -17.2, "PBEsol": -19.1, "LDA": -22.6, "HSE06": -10.5, "methods_agree_on_the_sign": "yes"}, "best-oriented polar": {"r²SCAN+rVV10": -14.9, "r²SCAN": -14.8, "PBEsol": -13.5, "LDA": -13.4, "HSE06": -11.6, "methods_agree_on_the_sign": "yes"}}, "lowest_of_these": {"r²SCAN+rVV10": "monoclinic", "r²SCAN": "monoclinic", "PBEsol": "monoclinic", "LDA": "monoclinic", "HSE06": "monoclinic"}, "changes": {"from": "HfO2 with In on 6.25% of the cation sites and compensating vacancies on 1.56% of the O sites, as a (001) film at 0% biaxial strain", "the monoclinic (P2₁/c) phase's energy over that of the polar phase in the film's named orientation, in meV per formula unit": {"r²SCAN+rVV10": -39.3, "r²SCAN": -41.7, "PBEsol": -38.4, "LDA": -38.6, "HSE06": -37.0, "methods_agree_on_the_sign": "yes"}, "the antipolar orthorhombic (Pbca) phase's energy over that of the polar phase in the film's named orientation, in meV per formula unit": {"r²SCAN+rVV10": -8.5, "r²SCAN": -5.9, "PBEsol": -8.0, "LDA": -10.2, "HSE06": -1.8, "methods_agree_on_the_sign": "too close to tell"}, "the best-oriented polar phase's energy over that of the polar phase in the film's named orientation, in meV per formula unit": {"r²SCAN+rVV10": -14.9, "r²SCAN": -14.8, "PBEsol": -13.5, "LDA": -13.4, "HSE06": -11.6, "methods_agree_on_the_sign": "yes"}, "the polar phase's gap, in eV": {"r²SCAN+rVV10": -0.04, "r²SCAN": -0.04, "PBEsol": -0.05, "LDA": -0.05, "HSE06": -0.05, "methods_agree_on_the_sign": "yes"}, "the polar phase's last filled and first empty levels, in eV": {"HSE06": [-0.03, -0.08]}}, "phases": {"polar orthorhombic (Pca2₁)": {"search": "PET-MAD relaxed 17 starts, of which 17 kept this phase, and r²SCAN+rVV10 refined 1.", "r²SCAN+rVV10": {"a_b_c_A": [5.337, 5.129, 5.004], "angles_deg": [90.2, 89.9, 90.0], "volume_per_cation_site_A3": 34.24, "by_element": {"In": {"coordination": 6.1, "bond_A": 2.2, "bader_charge_e": 1.99}, "Hf": {"coordination": 6.6, "bond_A": 2.141, "bader_charge_e": 2.73}, "O": {"coordination": 3.4, "bond_A": 2.144, "bader_charge_e": -1.36}}, "mean_anion_shifts_from_fluorite_A": {"tetragonal_along_a": 0.361, "polar_along_c": 0.249, "antipolar_along_c": 0.258}, "mean_stress_in_the_plane_GPa": 8.5, "rms_shift_from_the_pure_phase_A": 0.1}, "r²SCAN": {"a_b_c_A": [5.353, 5.14, 5.022], "angles_deg": [90.2, 89.9, 90.0]}, "PBEsol": {"a_b_c_A": [5.335, 5.129, 5.002], "angles_deg": [90.2, 89.9, 90.0]}, "LDA": {"a_b_c_A": [5.287, 5.087, 4.952], "angles_deg": [90.2, 89.9, 90.0]}, "gap_eV": {"r²SCAN+rVV10": 3.9, "r²SCAN": 3.97, "PBEsol": 3.45, "LDA": 3.44, "HSE06": 5.03}, "lowest_sites_found": [{"what": "anion vacancy", "bonded_sites": ["Hf", "Hf", "In"], "nearest_dopant_A": 2.2}]}, "monoclinic (P2₁/c)": {"search": "PET-MAD relaxed 18 starts, of which 18 kept this phase, and r²SCAN+rVV10 refined 2.", "r²SCAN+rVV10": {"a_b_c_A": [5.337, 5.129, 5.122], "angles_deg": [90.2, 99.5, 90.0], "volume_per_cation_site_A3": 34.56, "by_element": {"In": {"coordination": 6.0, "bond_A": 2.164, "bader_charge_e": 2.0}, "Hf": {"coordination": 6.6, "bond_A": 2.122, "bader_charge_e": 2.72}, "O": {"coordination": 3.4, "bond_A": 2.126, "bader_charge_e": -1.36}}, "mean_stress_in_the_plane_GPa": 0.0}, "r²SCAN": {"a_b_c_A": [5.353, 5.14, 5.135], "angles_deg": [90.2, 99.5, 90.0]}, "PBEsol": {"a_b_c_A": [5.335, 5.129, 5.123], "angles_deg": [90.2, 99.7, 90.0]}, "LDA": {"a_b_c_A": [5.287, 5.087, 5.079], "angles_deg": [90.2, 99.8, 90.0]}, "gap_eV": {"r²SCAN+rVV10": 3.85, "r²SCAN": 3.91, "PBEsol": 3.37, "LDA": 3.35, "HSE06": 4.96}, "last_filled_and_first_empty_levels'_shifts_from_the_polar_phase_eV": {"HSE06": [0.1, 0.04]}, "lowest_sites_found": [{"what": "anion vacancy", "bonded_sites": ["Hf", "Hf", "In"], "nearest_dopant_A": 2.1}]}, "antipolar orthorhombic (Pbca)": {"search": "PET-MAD relaxed 18 starts, of which 18 kept this phase, and r²SCAN+rVV10 refined 2.", "r²SCAN+rVV10": {"a_b_c_A": [5.337, 5.129, 4.93], "angles_deg": [90.3, 90.0, 90.0], "volume_per_cation_site_A3": 33.73, "by_element": {"In": {"coordination": 6.3, "bond_A": 2.202, "bader_charge_e": 2.0}, "Hf": {"coordination": 6.7, "bond_A": 2.142, "bader_charge_e": 2.73}, "O": {"coordination": 3.4, "bond_A": 2.144, "bader_charge_e": -1.36}}, "mean_stress_in_the_plane_GPa": 7.5}, "r²SCAN": {"a_b_c_A": [5.353, 5.14, 4.946], "angles_deg": [90.3, 90.0, 90.0]}, "PBEsol": {"a_b_c_A": [5.335, 5.129, 4.929], "angles_deg": [90.3, 90.0, 90.0]}, "LDA": {"a_b_c_A": [5.287, 5.087, 4.885], "angles_deg": [90.3, 90.0, 90.0]}, "gap_eV": {"r²SCAN+rVV10": 4.1, "r²SCAN": 4.17, "PBEsol": 3.62, "LDA": 3.6, "HSE06": 5.19}, "last_filled_and_first_empty_levels'_shifts_from_the_polar_phase_eV": {"HSE06": [-0.04, 0.12]}, "lowest_sites_found": [{"what": "anion vacancy", "bonded_sites": ["Hf", "Hf", "Hf", "In"], "nearest_dopant_A": 2.2}]}, "tetragonal (P4₂/nmc)": {"search": "PET-MAD relaxed 1 start, of which 0 kept this phase, and r²SCAN+rVV10 refined 1.", "not_found": "In r²SCAN+rVV10 it distorted past our own limits for counting it as that phase. It ended 0.51 Å rms from the pure tetragonal phase, with 1 atom over 0.7 Å from its sites, and 19% of the way to the antipolar phase. That end lies at -4.1 meV per formula unit from the polar phase."}, "non-polar orthorhombic (Pbcn)": {"search": "PET-MAD relaxed 2 starts, of which 0 kept this phase, and r²SCAN+rVV10 refined 1.", "not_found": "In r²SCAN+rVV10 it relaxed to a structure nearer to the polar phase. It ended 0.09 Å rms from the pure polar phase, with 0 atoms over 0.7 Å from its sites, and 6% of the way to another variant of it. That end lies at -15.7 meV per formula unit from the polar phase."}, "best-oriented polar": {"search": "PET-MAD relaxed 18 starts, of which 18 kept this phase, and r²SCAN+rVV10 refined 2.", "r²SCAN+rVV10": {"a_b_c_A": [5.337, 5.129, 4.97], "angles_deg": [90.2, 89.7, 90.0], "volume_per_cation_site_A3": 34.0, "by_element": {"In": {"coordination": 6.0, "bond_A": 2.191, "bader_charge_e": 2.0}, "Hf": {"coordination": 6.6, "bond_A": 2.137, "bader_charge_e": 2.73}, "O": {"coordination": 3.4, "bond_A": 2.139, "bader_charge_e": -1.36}}, "mean_stress_in_the_plane_GPa": 6.1}, "r²SCAN": {"a_b_c_A": [5.353, 5.14, 4.986], "angles_deg": [90.2, 89.7, 90.0]}, "PBEsol": {"a_b_c_A": [5.335, 5.129, 4.969], "angles_deg": [90.2, 89.7, 90.0]}, "LDA": {"a_b_c_A": [5.287, 5.087, 4.924], "angles_deg": [90.2, 89.7, 90.0]}, "gap_eV": {"r²SCAN+rVV10": 3.94, "r²SCAN": 4.01, "PBEsol": 3.5, "LDA": 3.49, "HSE06": 5.08}, "last_filled_and_first_empty_levels'_shifts_from_the_polar_phase_eV": {"HSE06": [-0.02, 0.02]}}}, "r²SCAN+rVV10_structure_of_the_polar_phase": {"cell_A": [[10.673, 0.0, 0.0], [0.0, 10.258, 0.0], [0.015, -0.035, 10.009]], "fractional_positions": {"In": "0.0109 0.0127 0.9850; 0.2336 0.5022 0.2550", "Hf": "0.0167 0.0079 0.4978; 0.9843 0.2399 0.2488; 0.9830 0.2427 0.7497; 0.0166 0.5067 0.9991; 0.0165 0.5019 0.5067; 0.9730 0.7196 0.2591; 0.9863 0.7430 0.7498; 0.2525 0.0172 0.2569; 0.2354 0.0085 0.7512; 0.2655 0.2424 0.0017; 0.2679 0.2452 0.5051; 0.2346 0.5085 0.7513; 0.2624 0.7422 0.0000; 0.2631 0.7414 0.4968; 0.5167 0.0069 0.9986; 0.5189 0.0085 0.5007; 0.4871 0.2460 0.2507; 0.4846 0.2440 0.7524; 0.5138 0.5121 0.9970; 0.5153 0.5098 0.4994; 0.4832 0.7422 0.2486; 0.4824 0.7437 0.7486; 0.7363 0.0081 0.2466; 0.7340 0.0089 0.7487; 0.7642 0.2445 0.9998; 0.7667 0.2424 0.4977; 0.7290 0.5048 0.2470; 0.7337 0.5084 0.7493; 0.7675 0.7430 0.9981; 0.7647 0.7449 0.5027", "O": "0.1393 0.1168 0.1258; 0.1168 0.1424 0.3731; 0.1389 0.1386 0.6220; 0.1177 0.1529 0.8706; 0.0657 0.4030 0.1728; 0.1808 0.4057 0.4436; 0.0664 0.4095 0.6850; 0.1850 0.4111 0.9325; 0.1200 0.6635 0.1254; 0.1076 0.6370 0.3814; 0.1391 0.6424 0.6268; 0.1133 0.6388 0.8739; 0.1740 0.9015 0.4075; 0.0692 0.9070 0.6718; 0.1810 0.9039 0.9223; 0.3942 0.1073 0.1276; 0.3698 0.1114 0.3798; 0.3906 0.1086 0.6276; 0.3629 0.1077 0.8778; 0.3165 0.3296 0.1821; 0.4335 0.3438 0.4292; 0.3173 0.3407 0.6827; 0.4310 0.3427 0.9300; 0.3882 0.6152 0.1196; 0.3641 0.6127 0.3738; 0.3867 0.6095 0.6229; 0.3630 0.6093 0.8722; 0.3112 0.8480 0.1730; 0.4280 0.8488 0.4220; 0.3180 0.8450 0.6712; 0.4308 0.8437 0.9241; 0.6388 0.1421 0.1240; 0.6163 0.1413 0.3736; 0.6393 0.1427 0.6241; 0.6106 0.1412 0.8742; 0.5649 0.4110 0.1755; 0.6810 0.4075 0.4264; 0.5664 0.4097 0.6786; 0.6809 0.4093 0.9269; 0.6364 0.6440 0.1233; 0.6113 0.6431 0.3730; 0.6374 0.6419 0.6233; 0.6123 0.6441 0.8725; 0.5719 0.9058 0.1752; 0.6828 0.9075 0.4252; 0.5691 0.9069 0.6752; 0.6837 0.9087 0.9269; 0.8868 0.1076 0.1225; 0.8650 0.1058 0.3725; 0.8886 0.1089 0.6214; 0.8562 0.1167 0.8676; 0.8147 0.3379 0.1809; 0.9330 0.3396 0.4266; 0.8180 0.3451 0.6736; 0.9305 0.3440 0.9273; 0.8785 0.5975 0.1257; 0.8593 0.6046 0.3753; 0.8878 0.6105 0.6246; 0.8622 0.6083 0.8742; 0.8341 0.8445 0.1749; 0.9309 0.8412 0.4245; 0.8186 0.8440 0.6760; 0.9308 0.8374 0.9247"}}, "run_times": ["one phase's search with PET-MAD, and its r²SCAN+rVV10 relaxations in our DFT code, 5 runs (95 atoms): 650 to 1,295 s each on 4 vCPUs (AMD EPYC).", "one phase's search with PET-MAD, and its r²SCAN+rVV10 relaxations in our DFT code, 5 runs (95 atoms): 725 to 2,362 s each on 8 vCPUs (AMD EPYC).", "tighter r²SCAN+rVV10 relaxations of the phases in our DFT code, 5 runs (95 atoms): 72 to 136 s each on 8 vCPUs (AMD EPYC 9755, Intel Xeon).", "one phase's r²SCAN+rVV10 relaxations in our DFT code as a clamped film, with starts and steps from PET-MAD, 6 runs (95 atoms): 157 to 313 s each on 8 vCPUs (AMD EPYC, AMD EPYC 9755, Intel Xeon).", "r²SCAN+rVV10 single points in our DFT code, with a search for lower electronic states and Bader charges (95 atoms): 2,321 s on 8 vCPUs (AMD EPYC 9755).", "the phases, bands and saddle relaxed again in r²SCAN, in our DFT code, with steps from PET-MAD (95 atoms): 3,582 s on 8 vCPUs (AMD EPYC 9755).", "tighter r²SCAN relaxations of the phases in our DFT code (95 atoms): 237 s on 8 vCPUs (AMD EPYC 9755).", "r²SCAN single points in our DFT code, with a search for lower electronic states (95 atoms): 771 s on 8 vCPUs (AMD EPYC 9755).", "the phases, bands and saddle relaxed again in PBEsol, in our DFT code, with steps from PET-MAD (95 atoms): 2,647 s on 8 vCPUs (AMD EPYC 9755).", "tighter PBEsol relaxations of the phases in our DFT code (95 atoms): 197 s on 8 vCPUs (AMD EPYC 9755).", "PBEsol single points in our DFT code, with a search for lower electronic states (95 atoms): 318 s on 8 vCPUs (AMD EPYC 9755).", "the phases, bands and saddle relaxed again in LDA, in our DFT code, with steps from PET-MAD (95 atoms): 5,026 s on 8 vCPUs (AMD EPYC 9755).", "tighter LDA relaxations of the phases in our DFT code (95 atoms): 203 s on 8 vCPUs (AMD EPYC 9755).", "LDA single points in our DFT code, with a search for lower electronic states (95 atoms): 204 s on 8 vCPUs (AMD EPYC 9755).", "HSE06 single points in our DFT code, with a search for lower electronic states, 2 runs (95 atoms): 70 to 86 s each on one H100."]}